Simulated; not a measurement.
{"formula": "Ag2TeSeS2", "space_group": "Cc", "property": "infrared spectrum", "method": {"name": "r²SCAN+rVV10, from the harmonic vibrations at Γ and the Born charges, with the response to a field in r²SCAN", "program": "dft", "known_error": "In our tests of r²SCAN on 200 measured infrared and Raman lines of 41 crystals, half of the frequencies were within 1.6% and nine in ten within 7%, soft ones worst, but no intensity was compared with a measurement."}, "notes": ["By symmetry, the optical modes are 16A′ + 17A″, seen in both Raman and infrared spectra.", "Only a few kinds of bond are examined in naming a mode's motion, so it may also stretch others.", "The lines are at their harmonic, transverse frequencies. Stability away from Γ wasn't calculated. Intensities are areas, averaged over directions and for a mole of the formula as it's written. A relative one has the largest as 100. Brackets give the direction of the field that is absorbed. Only the main shares of the kinetic energy are given.", "The values leave out spin–orbit coupling.", "The remaining notes are on the crystal's structure and ground state.", "r²SCAN+rVV10 puts Cu's and Ag's filled d levels too high, so such a compound's gap is typically 0.6 to 1.1 eV too narrow, and can close."], "structure": {"cell": {"a": 6.914, "b": 11.698, "c": 7.615, "beta": 113.77}, "sites": [["Ag", "4a", 0, 0.0663, 0], ["Ag", "4a", 0.0066, 0.2803, 0.4953], ["Te", "4a", 0.0223, 0.4003, 0.9991], ["Se", "4a", 0.2694, 0.116, 0.6681], ["S", "4a", 0.2272, 0.2358, 0.1386], ["S", "4a", 0.2601, 0.4576, 0.698]], "relaxed_in": "r²SCAN+rVV10", "starting_structure": "a calculated one from the Open Quantum Materials Database"}, "values": {"infrared_active_lines": 33, "strongest_line_cm-1": 302, "its_intensity_km_per_mol": 406, "total_intensity_km_per_mol": 1316, "highest_polar_longitudinal_frequency_cm-1": 353, "lines": [{"frequency_cm-1": 33, "symmetry": "A″ (∥ b)", "relative_intensity": 0, "raman_active": true, "kinetic_energy": "Ag 82%"}, {"frequency_cm-1": 35, "symmetry": "A′ (⊥ b)", "relative_intensity": 1, "raman_active": true, "kinetic_energy": "Ag 80%"}, {"frequency_cm-1": 37, "symmetry": "A″ (∥ b)", "relative_intensity": 0, "raman_active": true, "kinetic_energy": "Ag 81%"}, {"frequency_cm-1": 39, "symmetry": "A′ (⊥ b)", "relative_intensity": 0, "raman_active": true, "kinetic_energy": "Ag 86%"}, {"frequency_cm-1": 47, "symmetry": "A″ (∥ b)", "relative_intensity": 0, "raman_active": true, "kinetic_energy": "Ag 87%"}, {"frequency_cm-1": 48, "symmetry": "A′ (⊥ b)", "relative_intensity": 0, "raman_active": true, "kinetic_energy": "Ag 77%"}, {"frequency_cm-1": 54, "symmetry": "A″ (∥ b)", "relative_intensity": 1, "raman_active": true, "kinetic_energy": "Ag 58%, Te 27%"}, {"frequency_cm-1": 54, "symmetry": "A′ (⊥ b)", "relative_intensity": 0, "raman_active": true, "kinetic_energy": "Ag 75%"}, {"frequency_cm-1": 63, "symmetry": "A″ (∥ b)", "relative_intensity": 3, "raman_active": true, "kinetic_energy": "Ag 61%, Te 20%"}, {"frequency_cm-1": 72, "symmetry": "A″ (∥ b)", "relative_intensity": 2, "raman_active": true, "kinetic_energy": "Ag 51%, Te 30%"}, {"frequency_cm-1": 77, "symmetry": "A′ (⊥ b)", "relative_intensity": 4, "raman_active": true, "kinetic_energy": "Ag 57%, Te 24%, Se 17%"}, {"frequency_cm-1": 85, "symmetry": "A′ (⊥ b)", "relative_intensity": 2, "raman_active": true, "kinetic_energy": "Te 59%, Ag 22%, S 16%"}, {"frequency_cm-1": 91, "symmetry": "A″ (∥ b)", "relative_intensity": 0, "raman_active": true, "kinetic_energy": "Ag 37%, Te 35%, Se 20%"}, {"frequency_cm-1": 105, "symmetry": "A′ (⊥ b)", "relative_intensity": 0, "raman_active": true, "kinetic_energy": "Ag 41%, Te 39%"}, {"frequency_cm-1": 112, "symmetry": "A″ (∥ b)", "relative_intensity": 1, "raman_active": true, "kinetic_energy": "Te 59%, S 20%"}, {"frequency_cm-1": 125, "symmetry": "A′ (⊥ b)", "relative_intensity": 2, "raman_active": true, "kinetic_energy": "Se 72%"}, {"frequency_cm-1": 126, "symmetry": "A″ (∥ b)", "relative_intensity": 0, "raman_active": true, "kinetic_energy": "Se 76%"}, {"frequency_cm-1": 154, "symmetry": "A′ (⊥ b)", "relative_intensity": 30, "raman_active": true, "kinetic_energy": "S 73%", "motion": "stretches Ag–S"}, {"frequency_cm-1": 155, "symmetry": "A″ (∥ b)", "relative_intensity": 15, "raman_active": true, "kinetic_energy": "Se 50%, Ag 38%"}, {"frequency_cm-1": 167, "symmetry": "A′ (⊥ b)", "relative_intensity": 22, "raman_active": true, "kinetic_energy": "Se 50%, Ag 27%"}, {"frequency_cm-1": 171, "symmetry": "A′ (⊥ b)", "relative_intensity": 11, "raman_active": true, "kinetic_energy": "S 78%", "motion": "stretches Ag–S"}, {"frequency_cm-1": 172, "symmetry": "A″ (∥ b)", "relative_intensity": 2, "raman_active": true, "kinetic_energy": "S 71%", "motion": "stretches Ag–S"}, {"frequency_cm-1": 190, "symmetry": "A′ (⊥ b)", "relative_intensity": 13, "raman_active": true, "kinetic_energy": "S 58%, Se 21%, Te 17%", "motion": "stretches Ag–S"}, {"frequency_cm-1": 192, "symmetry": "A″ (∥ b)", "relative_intensity": 4, "raman_active": true, "kinetic_energy": "S 70%", "motion": "stretches Ag–S"}, {"frequency_cm-1": 207, "symmetry": "A′ (⊥ b)", "relative_intensity": 18, "raman_active": true, "kinetic_energy": "Se 41%, S 33%, Te 24%"}, {"frequency_cm-1": 207, "symmetry": "A″ (∥ b)", "relative_intensity": 3, "raman_active": true, "kinetic_energy": "Se 43%, Te 31%, S 23%"}, {"frequency_cm-1": 223, "symmetry": "A″ (∥ b)", "relative_intensity": 8, "raman_active": true, "kinetic_energy": "S 80%", "motion": "stretches Ag–S"}, {"frequency_cm-1": 234, "symmetry": "A′ (⊥ b)", "relative_intensity": 10, "raman_active": true, "kinetic_energy": "S 80%", "motion": "stretches Ag–S"}, {"frequency_cm-1": 241, "symmetry": "A″ (∥ b)", "relative_intensity": 1, "raman_active": true, "kinetic_energy": "S 90%", "motion": "stretches Ag–S"}, {"frequency_cm-1": 302, "symmetry": "A″ (∥ b)", "relative_intensity": 100, "raman_active": true, "kinetic_energy": "S 82%, Te 17%", "motion": "stretches Te–S"}, {"frequency_cm-1": 311, "symmetry": "A′ (⊥ b)", "relative_intensity": 20, "raman_active": true, "kinetic_energy": "S 82%, Te 18%", "motion": "stretches Te–S"}, {"frequency_cm-1": 334, "symmetry": "A′ (⊥ b)", "relative_intensity": 38, "raman_active": true, "kinetic_energy": "S 85%", "motion": "stretches Te–S"}, {"frequency_cm-1": 349, "symmetry": "A″ (∥ b)", "relative_intensity": 11, "raman_active": true, "kinetic_energy": "S 85%", "motion": "stretches Te–S"}]}, "ground_state": {"method": "r²SCAN+rVV10", "program": "dft", "energy_above_hull_meV_per_atom": 4, "magnetic_order": "none"}, "notes_on_the_results": {"notes": ["The Born charges, as means over directions and each element's atoms, are 1.18 for Ag, 3.19 for Te, −1.60 for Se and −1.97 for S. A line's dipole needn't follow from the mean Born charges, since their principal values run from 0.89 to 1.46 for Ag, from 2.20 to 3.97 for Te, from −2.31 to −1.04 for Se and from −3.42 to −0.82 for S."]}, "run_times": {"this_property": ["r²SCAN+rVV10 finite-difference Γ-point phonons with their ground state (12 atoms, 100 k-points): 6.9 min on 16 vCPUs (Intel Xeon).", "r²SCAN DFPT permittivity and Born charges with their ground state (12 atoms, 100 k-points, further k-points of its own for the field's response): 94 s on 16 vCPUs (AMD EPYC).", "Together these used 2.3 vCPU-hours."]}}